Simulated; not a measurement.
{"formula": "Sr5Bi2Te2S6", "space_group": "P-3m1", "property": "dielectric response", "method": {"name": "r²SCAN perturbation theory for the field, and r²SCAN+rVV10 finite displacements for the vibrations, at 0 K", "program": "dft", "known_error": "In our tests of r²SCAN on salts of Pb or Bi, without spin–orbit coupling, the static permittivity was typically 17% from the measured one and up to 68% (12 crystals), and no electronic permittivity under 10 was compared with a measurement."}, "notes": ["The indices and the reflectance, at normal incidence, hold well below the gap and above the vibrations, and the polarisability is by Clausius and Mossotti's relation. A single permittivity is a mean over directions, and the single index and the reflectance follow from the mean electronic permittivity. The principal indices are listed lowest first, and the birefringence is their spread.", "Tensors have x along a and y in the plane of a and b, and a Born tensor is that of the atom at its site's listed position, with a row for each direction of the field. An element's sites are numbered in the structure's order.", "The listed frequencies are harmonic, at Γ and transverse, with each degenerate set given once. Stability away from Γ wasn't calculated.", "The remaining notes are on the crystal's structure and ground state.", "The ground state's two gaps alone don't show whether spin–orbit coupling has inverted the bands.", "Without spin–orbit coupling, the gap in r²SCAN+rVV10 of a compound of Pb, Bi or Po can be far wider than the real one, as it is in PbTe and Bi₂Te₃.", "With spin–orbit coupling a gap in r²SCAN+rVV10 is usually too narrow, unless the bands are inverted, so it needn't be nearer the real one than the gap without."], "caution": "Some of these results are doubtful; see the notes after them.", "values": {"static_permittivity": 22.3, "electronic_permittivity": 7.28, "ionic_permittivity": 15.0, "refractive_index": 2.7, "principal_refractive_indices": [2.356, 2.854, 2.854], "birefringence": 0.499, "reflectance_below_the_gap": 0.211, "electronic_polarisability_Å3_per_formula_unit": 70.0, "static_permittivity_tensor": [[27.7, 0, 0], [0, 27.7, 0], [0, 0, 11.6]], "electronic_permittivity_tensor": [[8.15, 0, 0], [0, 8.15, 0], [0, 0, 5.55]], "born_charges_e": [{"site": "Sr1", "mean": 2.59, "tensor": [[2.36, 0, 0], [0, 2.36, 0], [0, 0, 3.04]]}, {"site": "Sr2", "mean": 2.58, "tensor": [[2.36, 0, 0], [0, 2.36, 0], [0, 0, 3.04]]}, {"site": "Sr3", "mean": 2.51, "tensor": [[2.32, 0, 0], [0, 2.32, 0], [0, 0, 2.88]]}, {"site": "Bi", "mean": 4.06, "tensor": [[5.34, 0, 0], [0, 5.34, 0], [0, 0, 1.49]]}, {"site": "Te", "mean": -1.72, "tensor": [[-2.38, 0, 0], [0, -2.38, 0], [0, 0, -0.38]]}, {"site": "S1", "mean": -2.62, "tensor": [[-2.43, 0, 0], [0, -2.43, 0], [0, 0, -3.01]]}, {"site": "S2", "mean": -3.52, "tensor": [[-4.03, 0, 0], [0, -4.03, 0], [0, 0, -2.5]]}, {"site": "S3", "mean": -2.59, "tensor": [[-2.36, 0, 0], [0, -2.36, 0], [0, 0, -3.04]]}], "infrared_active_frequencies_cm-1": [31, 50, 70, 100, 107, 114, 157, 172, 179, 191, 192, 198, 256, 277], "permittivity_that_each_adds": [3.66, 0.0, 2.38, 1.84, 1.25, 0.0, 0.07, 0.06, 1.89, 1.98, 0.03, 1.83, 0.04, 0.01], "other_optical_frequencies_cm-1": [19, 32, 51, 83, 89, 109, 144, 161, 180, 191, 192, 249, 264, 284], "highest_polar_longitudinal_frequency_cm-1": 290}, "structure": {"cell": {"a": 4.259, "c": 27.577}, "sites": [["Sr", "1a", 0, 0, 0], ["Sr", "2d", "1/3", "2/3", 0.1258], ["Sr", "2d", "1/3", "2/3", 0.7483], ["Bi", "2c", 0, 0, 0.3782], ["Te", "2d", "1/3", "2/3", 0.5577], ["S", "2c", 0, 0, 0.1887], ["S", "2d", "1/3", "2/3", 0.3132], ["S", "2d", "1/3", "2/3", 0.9371]], "relaxed_in": "r²SCAN+rVV10", "starting_structure": "a calculated one, made by putting other elements into a structure from the Materials Project or the Crystallography Open Database and relaxing it with the learned potential PET-OMat"}, "ground_state": {"method": "r²SCAN+rVV10", "program": "dft", "energy_above_hull_meV_per_atom": 9, "magnetic_order": "none"}, "notes_on_the_results": {"notes": ["The least direct gap is only 1.36 eV in r²SCAN+rVV10, whose gaps are usually too narrow, and spin–orbit coupling is left out, so the electronic permittivity and the figures that follow from it may be far off.", "Of the 15.0 that the ions add to the mean permittivity, 3.66 comes from the vibration at 31 cm⁻¹ (kinetic energy 42% Sr, 34% Bi, 14% S and 10% Te), 2.38 from that at 70 cm⁻¹ (71% Sr and 19% S) and 1.98 from that at 191 cm⁻¹ (76% S and 24% Sr). The polar vibrations' mean frequency, weighted by what each adds and taken over inverse squares, is 56 cm⁻¹.", "The lowest optical vibration's kinetic energy is 59% Bi and 26% Te, and the highest one's 75% S and 25% Sr.", "The lowest frequency is too near zero to tell whether the crystal would distort, since for such a vibration a real one under 20 cm⁻¹ can't be told from an imaginary one.", "Spin–orbit coupling more than halves the gap in r²SCAN+rVV10, so these values, which leave it out, may be far off.", "The structure's symmetry forbids piezoelectricity."]}, "run_times": {"this_property": ["r²SCAN+rVV10 finite-difference Γ-point phonons with their ground state, 2 runs (15 atoms): 2.1 min (144 k-points) and 4.0 min (288 k-points) on 16 vCPUs (AMD EPYC).", "r²SCAN DFPT permittivity and Born charges with their ground state (15 atoms, 144 k-points, further k-points of its own for the field's response): 58 s on 16 vCPUs (AMD EPYC).", "Together these used 1.9 vCPU-hours."]}}